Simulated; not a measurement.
{"formula": "CuGaTeSe", "space_group": "Cc", "property": "Seebeck coefficient against doping and temperature", "of": {"carriers": "electrons"}, "method": {"name": "Boltzmann equation at a constant relaxation time, on r²SCAN's bands with spin–orbit coupling and without rVV10", "program": "The DFT code and BoltzTraP2 26.3.1", "known_error": "In our tests on 18 doped crystals with gaps under 1 eV in r²SCAN, it missed 76 measured coefficients by 24 μV/K in the median, and nine in ten by under 100."}, "notes": ["BoltzTraP2 interpolated the bands from 364 k-points that symmetry leaves distinct, and misses further points near the edges by about 2 meV.", "The undoped values hang on the gap, and the coefficient above all on the assumption that electrons and holes have the same relaxation time. At 300 and 600 K they hold only for a perfect crystal, since a real one's defects can outnumber so few carriers. At 300 K the coefficient can be tens of μV/K off, since the sums count no state over 18 kT from the Fermi level.", "Each mass is that of one parabolic band with as many electrons and the same conductivity or Seebeck coefficient. Those are of the electrons alone, and count the undoped crystal's own among them.", "The values without an axis are for grains of all orientations side by side. In so low a symmetry the axes are the conductivity's principal ones, which are found anew at each doping and temperature.", "While one sign of carrier conducts, the coefficient depends on how the relaxation time changes with energy, and not on its length. The second set of values has scattering in proportion to the density of states, which in doped crystals missed measurements by more, nearly always falling short, and sometimes had the wrong sign.", "Doping only moves the Fermi level in the static crystal's bands, which is crude at 10²¹ per cm³. Phonon drag and polarons are left out, and whether the crystal can be so doped or so heated isn't calculated.", "The remaining notes are on the crystal's structure and ground state.", "r²SCAN+rVV10 puts Cu's and Ag's filled d levels too high, so such a compound's gap is typically 0.6 to 1.1 eV too narrow, and can close."], "caution": "Some of these results are doubtful; see the notes after them.", "structure": {"cell": {"a": 8.189, "b": 8.187, "c": 7.026, "beta": 125.01}, "sites": [["Cu", "4a", 0, 0.138, 0], ["Ga", "4a", 0.0242, 0.3854, 0.4995], ["Te", "4a", 0.1337, 0.1195, 0.7503], ["Se", "4a", 0.1417, 0.3725, 0.2492]], "relaxed_in": "r²SCAN+rVV10", "starting_structure": "a calculated one from the Open Quantum Materials Database"}, "values": {"net_doping_per_cm3": [1e+18, 1e+19, 1e+20, 1e+21], "seebeck_coefficient_microvolt_per_K": {"300 K": [-185, -62, -51, null], "600 K": [-284, -134, -104, null], "900 K": [-338, -222, -156, null]}, "seebeck_coefficient_with_scattering_by_density_of_states_microvolt_per_K": {"300 K": [-133, -20, 20, null], "600 K": [-211, -50, 39, null], "900 K": [-261, -96, 25, null]}, "seebeck_coefficient_by_axis_microvolt_per_K": {"best conducting": {"300 K": [-185, -62, -54, null], "600 K": [-286, -137, -108, null], "900 K": [-348, -227, -159, null]}, "second": {"300 K": [-186, -62, -54, null], "600 K": [-286, -137, -106, null], "900 K": [-344, -226, -157, null]}, "third": {"300 K": [-184, -60, -43, null], "600 K": [-280, -125, -96, null], "900 K": [-321, -208, -150, null]}}, "conductivity_over_relaxation_time_1e18_per_ohm_m_s": {"300 K": [0.29, 2.3, 12, null], "600 K": [0.25, 2.0, 11, null], "900 K": [0.23, 1.6, 10, null]}, "conductivity_over_relaxation_time_by_axis_1e18_per_ohm_m_s": {"best conducting": {"300 K": [0.32, 2.5, 14, null], "600 K": [0.28, 2.3, 13, null], "900 K": [0.26, 1.9, 12, null]}, "second": {"300 K": [0.28, 2.2, 13, null], "600 K": [0.24, 2.0, 12, null], "900 K": [0.22, 1.6, 10, null]}, "third": {"300 K": [0.27, 2.1, 8.4, null], "600 K": [0.22, 1.8, 8.2, null], "900 K": [0.2, 1.4, 7.6, null]}}, "undoped_seebeck_coefficient_microvolt_per_K": {"300 K": -728, "600 K": -376, "900 K": -254}, "undoped_seebeck_coefficient_with_scattering_by_density_of_states_microvolt_per_K": {"300 K": -1021, "600 K": -512, "900 K": -334}, "undoped_seebeck_coefficient_by_axis_microvolt_per_K": {"best conducting": {"300 K": -733, "600 K": -405, "900 K": -279}, "second": {"300 K": -674, "600 K": -383, "900 K": -262}, "third": {"300 K": -777, "600 K": -334, "900 K": -215}}, "undoped_conductivity_over_relaxation_time_1e18_per_ohm_m_s": {"300 K": 6.4e-06, "600 K": 0.0075, "900 K": 0.1}, "undoped_conductivity_over_relaxation_time_by_axis_1e18_per_ohm_m_s": {"best conducting": {"300 K": 6.9e-06, "600 K": 0.0082, "900 K": 0.11}, "second": {"300 K": 6.2e-06, "600 K": 0.0073, "900 K": 0.1}, "third": {"300 K": 6e-06, "600 K": 0.0071, "900 K": 0.094}}, "undoped_carriers_of_each_sign_per_cm3": {"300 K": 18000000000000.0, "600 K": 2.5e+16, "900 K": 4.5e+17}, "fermi_level_above_the_conduction_band_bottom_eV": {"300 K": [0.02, 0.17, 0.41, null], "600 K": [-0.03, 0.14, 0.38, null], "900 K": [-0.11, 0.08, 0.33, null]}, "conductivity_mass_in_electron_masses": {"300 K": [0.097, 0.12, 0.24, null], "600 K": [0.11, 0.14, 0.25, null], "900 K": [0.15, 0.17, 0.28, null]}, "seebeck_mass_in_electron_masses": {"300 K": [0.084, 0.097, 0.37, null], "600 K": [0.097, 0.12, 0.41, null], "900 K": [0.14, 0.18, 0.46, null]}, "highest_power_factor_over_relaxation_time_1e10_W_per_m_K2_s": {"300 K": 5.7, "600 K": 22, "900 K": 45}, "doping_at_that_power_factor_per_cm3": {"300 K": 2e+20, "600 K": 3e+20, "900 K": 4e+20}, "seebeck_coefficient_at_that_power_factor_microvolt_per_K": {"300 K": -50, "600 K": -95, "900 K": -126}, "with_a_coefficient_of_at_least_100_microvolt_per_K": {"highest_power_factor_over_relaxation_time_1e10_W_per_m_K2_s": {"300 K": 1.1, "600 K": 18}, "doping_at_that_power_factor_per_cm3": {"300 K": 2e+18, "600 K": 2e+20}, "seebeck_coefficient_at_that_power_factor_microvolt_per_K": {"300 K": -133, "600 K": -100}}, "gap_of_these_bands_eV": 0.61}, "ground_state": {"method": "r²SCAN+rVV10", "program": "dft", "energy_above_hull_meV_per_atom": 14, "magnetic_order": "none"}, "notes_on_the_results": {"notes": ["The undoped crystal's own electrons and holes change the coefficient by 10 μV/K or more up to 10¹⁸ per cm³ at 900 K, and the second set's often at heavier doping and lower temperature too. Those values hang on the gap, and on giving electrons and holes the same relaxation time. r²SCAN usually makes a gap too narrow. HSE06 gives these bands a gap of 1.26 eV.", "The bands have a gap of 0.61 eV, against a gap of 0.69 eV without spin–orbit coupling.", "Within 0.3 eV of their bottom, the conduction bands have minima at Γ (one valley).", "A null Seebeck coefficient at one doping is where the Fermi level would lie over 0.5 eV beyond the gap, which wasn't calculated.", "The highest power factor is sought among the dopings of 10¹⁷ to 10²¹ per cm³ that give the coefficient the carriers' own sign, and leave the Fermi level within 0.5 eV of the gap. At 300, 600 and 900 K it is still rising at one of those limits. At 300 and 600 K its coefficient is under 100 μV/K in size, so the carriers' own conduction of heat would leave a poor thermoelectric."]}, "run_times": {"this_property": ["r²SCAN single point, 2 runs (8 atoms): 7 s (60 k-points) and 16 s (200 k-points) on 4 vCPUs (AMD EPYC).", "r²SCAN single point with band energies (8 atoms, 128 k-points, bands at 172 k-points): 19 s on 16 vCPUs (AMD EPYC).", "r²SCAN single point with band energies (8 atoms, 128 k-points, bands at 5 k-points): 12 s on 4 vCPUs (AMD EPYC).", "r²SCAN+SOC single point with band energies, 4 runs (8 atoms, 100 k-points): from 33 s (bands at 42 k-points) to 82 s (bands at 156 k-points) on 16 vCPUs, summing to 4.1 min.", "BoltzTraP2, band interpolation and Boltzmann transport (8 atoms, 12 bands, 364 irreducible k-points): 23 s on 4 vCPUs (AMD EPYC).", "BoltzTraP2, band interpolation and search for valleys (8 atoms, 12 bands, 364 irreducible k-points): 22 s on 4 vCPUs (AMD EPYC).", "Together these used 77 vCPU-minutes."]}}